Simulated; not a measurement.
{"formula": "LaRh2B2C", "space_group": "I4/mmm", "property": "plasma frequency and Fermi velocity", "method": {"name": "r²SCAN", "program": "The DFT code and BoltzTraP2 26.3.1", "known_error": "In our tests on 28 metals, its plasma frequencies missed the measured ones by 13% in the median and were mostly too high, most of all in the magnets Fe and FeSn, at 1.7 and 2.6 times the measured."}, "notes": ["BoltzTraP2 interpolated the bands from 556 irreducible k-points. The sums over the Fermi surface are at 300 K, without spin–orbit coupling. The plasma frequency is Drude's, unscreened. All electrons are taken to have one mean free path λ, which isn't calculated. Correlations that make electrons heavier are left out."], "structure": {"cell": {"a": 3.885, "c": 10.307}, "sites": [["La", "2a", 0, 0, 0], ["Rh", "4d", 0, 0.5, 0.25], ["B", "4e", 0, 0, 0.3544], ["C", "2b", 0, 0, 0.5]], "relaxed_in": "r²SCAN", "starting_structure": "a calculated one from the Materials Project"}, "values": {"plasma_frequency_eV": 4.45, "rms_fermi_velocity_1e5_m_per_s": 5.54, "resistivity_times_mean_free_path_1e-16_ohm_m2": 14.5, "lowest_plasma_frequency_eV": 3.6, "highest_plasma_frequency_eV": 4.81, "resistivity_times_mean_free_path_along_best_axis_1e-16_ohm_m2": 12.6, "resistivity_times_mean_free_path_along_worst_axis_1e-16_ohm_m2": 20.9}, "ground_state": {"method": "r²SCAN", "program": "dft", "energy_above_hull_meV_per_atom": 0, "magnetic_order": "none"}, "notes_on_the_results": {"notes": ["The plasma frequency is 4.81 eV in the ab plane and 3.60 along c, with a root mean square of 4.45.", "The resistivity times λ is 12.6 × 10⁻¹⁶ Ω m² in the ab plane and 20.9 along c, with a harmonic mean of 14.5."]}, "run_times": {"this_property": ["r²SCAN single point with band energies, 4 runs (6 atoms, 576 k-points): from 8 s (bands at 89 k-points) to 12 s (bands at 320 k-points) on 4 vCPUs, summing to 40 s.", "r²SCAN single point with band energies (6 atoms, 576 k-points, bands at 556 k-points): 5 s on 16 vCPUs (AMD EPYC).", "BoltzTraP2, band interpolation and Boltzmann transport, 3 runs (6 atoms, 6 bands): from 7 s (89 irreducible k-points) to 8 s (556 irreducible k-points) on 4 vCPUs (Intel Xeon), summing to 23 s.", "Together these used 5.5 vCPU-minutes."]}}